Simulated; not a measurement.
{"formula": "CsLaP4O12", "space_group": "P2_1", "property": "surface energy and band edges", "of": {"face": "(1 0 0)", "termination": "O, with half a plane of O at 0.23 Å and PO at 1.35 Å beneath it as cut"}, "method": {"name": "r²SCAN on a slab, with HSE06 for the band edges that are marked so", "program": "dft", "known_error": "In our tests on ten faces, ionisation energies were on average 0.4 eV off in HSE06 and 0.8 in r²SCAN, and up to 1.1 and 1.7 too low (MgO), and seven faces' affinities 0.3 and 0.4 eV off on average, and up to 0.9 and 1.2; the surface energy is untested."}, "notes": ["The band edges are the crystal's own, and leave out the face's states in the gap.", "The cut isn't flat, but goes round some atoms.", "The cut breaks 9.6 Cs–O (3.27 to 3.60 Å) and 4.8 La–O (2.47 to 2.54 Å) bonds per nm², for the two new faces together.", "The slab is bare and stoichiometric. A learned potential (PET-OMat) chose its cut and starting positions, from which r²SCAN relaxed it, with its middle held. A reconstruction may have been missed.", "The remaining notes are on the crystal's structure and ground state.", "The gap in r²SCAN is typically 20 to 30% too narrow, by our tests."], "caution": "Some of these results are doubtful; see the notes after them.", "structure": {"cell": {"a": 7.262, "b": 9.34, "c": 8.883, "beta": 99.41}, "sites": [["Cs", "2a", 0.173, 0.0025, 0.1777], ["La", "2a", 0.2968, 0.837, 0.6973], ["P", "2a", 0.1479, 0.4621, 0.5441], ["P", "2a", 0.1956, 0.41, 0.2278], ["P", "2a", 0.4158, 0.6111, 0.072], ["P", "2a", 0.4392, 0.2299, 0.6267], ["O", "2a", 0.0038, 0.8674, 0.8161], ["O", "2a", 0.0355, 0.8883, 0.4897], ["O", "2a", 0.1591, 0.5979, 0.6316], ["O", "2a", 0.2281, 0.4917, 0.3893], ["O", "2a", 0.2291, 0.5382, 0.1157], ["O", "2a", 0.2926, 0.3546, 0.6406], ["O", "2a", 0.3445, 0.2999, 0.2312], ["O", "2a", 0.3458, 0.0893, 0.5931], ["O", "2a", 0.3557, 0.6826, 0.924], ["O", "2a", 0.424, 0.783, 0.4676], ["O", "2a", 0.427, 0.0068, 0.9102], ["O", "2a", 0.4559, 0.7346, 0.1984]], "relaxed_in": "r²SCAN", "starting_structure": "a measured one from the Crystallography Open Database", "slab": {"atoms": 108, "thickness_A": 21.5, "surface_cell": {"a": 8.88, "b": 9.34, "gamma": 90.0}}}, "values": {"surface_energy_J_per_m2": 0.48, "ionisation_energy_eV": 8.41, "electron_affinity_eV": 2.34, "ionisation_energy_hse06_eV": 9.29, "electron_affinity_hse06_eV": 2.11, "gap_at_face_eV": 4.54, "filled_surface_states_above_valence_top_eV": 0.9, "empty_surface_states_below_conduction_bottom_eV": 0.63, "tensile_surface_stress_averaged_over_directions_N_per_m": 0.6, "outer_atoms_move_out_from_slab_middle_A": {"O": 0.05}}, "ground_state": {"method": "r²SCAN", "program": "dft", "energy_above_hull_meV_per_atom": 0, "magnetic_order": "none"}, "notes_on_the_results": {"notes": ["The gap is wider than any in our tests, so the band edges may be off by more than in those."]}, "run_times": {"this_property": ["The learned potential PET-OMat, first guess at the structure, which DFT may not use (36 atoms): 22 s on 4 vCPUs (AMD EPYC).", "The learned potential PET-OMat, screening and relaxations of candidate slabs, 3 runs (at most 128 atoms): from 4.2 min (1 face) to 15 min (14 faces) on 16 vCPUs, summing to 25 min.", "r²SCAN relaxation in a fixed cell, 6 runs (cell with vacuum): from 53 s (72 atoms, 6 k-points, 11 steps) to 7.7 min (180 atoms, 4 k-points, 9 steps) on 16 vCPUs, summing to 18 min.", "r²SCAN single point, 12 runs: from 7 s (36 atoms, 3×3×3 k-mesh) to 3.8 min (180 atoms, 6 k-points, cell with vacuum) on 16 vCPUs, summing to 12 min.", "r²SCAN single point with band energies, 3 runs (cell with vacuum): from 67 s (108 atoms, 9 k-points, bands at 14 k-points) to 9.9 min (180 atoms, 6 k-points, bands at 12 k-points) on 16 vCPUs, summing to 14 min.", "r²SCAN single point with band energies (36 atoms, 12 k-points, bands at 1 k-point): 35 s on 4 vCPUs (Intel Xeon).", "HSE06 single point with band energies (36 atoms, 12 k-points, bands at 5 k-points): 44 s on 16 vCPUs (Intel Xeon).", "HSE06 single point, 3 runs (cell with vacuum): from 2.2 min (72 atoms, 4 k-points) to 5.5 min (108 atoms, 2 k-points) on 16 vCPUs (Intel Xeon), summing to 10 min.", "Together these used 22 vCPU-hours.", "These runs were for 3 cuts of its faces together."]}}